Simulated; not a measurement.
{"formula": "Y2Ni3Si5", "space_group": "Ibam", "property": "surface energy and work function", "of": {"face": "(1 0 1)", "termination": "Ni, with Si at 0.18 Å beneath it as cut"}, "method": {"name": "r²SCAN on a slab", "program": "dft", "known_error": "In our r²SCAN tests, work functions were 0.2 eV too low on average and up to 0.7 (37 faces of 16 crystals), and five elements' mean surface energies within 21% of measurement; compounds' are untested."}, "notes": ["The slab has no spin, so any moment that Ni would take up at the face is left out.", "The surface stress is rough: in our test on one face of a metal, it went from 0.8 to 1.9 N/m with the mesh and the thickness.", "The cut breaks 16.3 Y–Si (3.03 to 3.11 Å), 9.8 Ni–Si (2.29 to 2.34 Å), 9.8 Y–Ni (3.06 to 3.22 Å), 3.3 Si–Si (2.46 Å) and 1.6 Ni–Ni (2.82 Å) bonds per nm², for the two new faces together.", "The slab is bare and stoichiometric. A learned potential (PET-OMat) chose its cut and starting positions, from which r²SCAN relaxed it. A reconstruction may have been missed, and no other thickness was tried."], "structure": {"cell": {"a": 9.553, "b": 11.052, "c": 5.637}, "sites": [["Y", "8j", 0.2371, 0.3693, 0], ["Ni", "4a", 0, 0, 0.25], ["Ni", "8j", 0.1136, 0.6334, 0], ["Si", "4b", 0.5, 0, 0.25], ["Si", "8g", 0, 0.236, 0.25], ["Si", "8j", 0.1503, 0.108, 0]], "relaxed_in": "r²SCAN", "starting_structure": "a calculated one from the Materials Project", "slab": {"atoms": 60, "thickness_A": 14.6, "surface_cell": {"a": 7.83, "b": 7.83, "gamma": 89.8}}}, "values": {"surface_energy_J_per_m2": 1.48, "work_function_eV": 4.14, "tensile_surface_stress_averaged_over_directions_N_per_m": 1.5, "outer_atoms_move_out_from_slab_middle_A": {"Ni": -0.31}}, "ground_state": {"method": "r²SCAN", "program": "dft", "energy_above_hull_meV_per_atom": 0, "magnetic_order": "none"}, "run_times": {"this_property": ["The learned potential PET-OMat, first guess at the structure, which DFT may not use (20 atoms): 12 s on 4 vCPUs (AMD EPYC).", "The learned potential PET-OMat, screening and relaxations of candidate slabs, 4 runs: from 14 s (at most 112 atoms) to 2.8 min (at most 112 atoms, 13 faces) on 16 vCPUs (Intel Xeon), summing to 5.8 min.", "r²SCAN relaxation in a fixed cell, 2 runs (cell with vacuum, 5 steps): 6 s (60 atoms, 25 k-points) and 8 s (120 atoms, 12 k-points) on one H100 GPU.", "r²SCAN relaxation in a fixed cell, 2 runs (cell with vacuum): 44 s (40 atoms, 49 k-points, 5 steps) and 6.5 min (80 atoms, 20 k-points, 6 steps) on 16 vCPUs.", "r²SCAN single point, 7 runs: from 57 s (20 atoms, 900 k-points) to 4.5 min (40 atoms, 315 k-points) on 16 vCPUs, summing to 16 min.", "r²SCAN single point (20 atoms, 686 k-points): 86 s on 4 vCPUs (Intel Xeon 6975P-C).", "Together these used 7.8 vCPU-hours and 14 s of an H100.", "These runs were for 4 cuts of its faces together."]}}